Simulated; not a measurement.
{"formula": "Sr2La2CoW2O12", "space_group": "R-3m", "property": "shifts of the vibrations at Γ with pressure", "method": {"name": "harmonic modes at Γ, from force constants by displacements in r²SCAN+U, in cells with 2% less and more volume, with the shape and atoms relaxed, in the same magnetic order", "program": "The DFT code, with our own scripts for the modes and their slopes", "known_error": "We haven't tested a magnet's slopes against measurement, but in 14 insulators without moments, half of 62 measured slopes, all under 10 cm⁻¹ per GPa, were met within 0.4."}, "notes": ["A Grüneisen parameter is −d ln ν/d ln V, and a slope is that times the frequency over the bulk modulus, both at zero pressure and 0 K.", "A line whose frequency is imaginary or zero is given no shift.", "In our tests, two codes' Grüneisen parameters differed by up to 0.15 for lines above 170 cm⁻¹, and mostly by up to 0.4 for those from 90 to 150, and none under 90 was compared. For a line near 90 cm⁻¹ that pressure softens fast, they were −5.9 and −4.4.", "Polar modes are taken at their transverse frequencies.", "A negative frequency is an imaginary one.", "The values leave out spin–orbit coupling.", "The remaining notes are on the crystal's structure and ground state.", "In our tests on oxides, the gap in r²SCAN with a U missed measured ones by 0.5 eV on average, and was about as often too wide as too narrow.", "r²SCAN+U can choose the wrong magnetic order, or give one to a crystal that really has none."], "caution": "Some of these results are doubtful; see the notes after them.", "values": {"highest_mode_slope_cm-1_per_GPa": null, "highest_mode_gruneisen_parameter": null, "least_gruneisen_parameter_of_modes_from_50_cm-1": null, "modes": [{"frequency_cm-1": -190, "symmetry": "A2g", "allowed_in": "neither Raman nor infrared", "gruneisen_parameter": null, "slope_cm-1_per_GPa": null, "kinetic_energy_and_motion": "O 100%"}, {"frequency_cm-1": -123, "symmetry": "Eg", "allowed_in": "Raman", "gruneisen_parameter": null, "slope_cm-1_per_GPa": null, "kinetic_energy_and_motion": "O 91%"}, {"frequency_cm-1": -48, "symmetry": "A1u", "allowed_in": "neither Raman nor infrared", "gruneisen_parameter": null, "slope_cm-1_per_GPa": null, "kinetic_energy_and_motion": "O 100%"}, {"frequency_cm-1": 57, "symmetry": "Eu", "allowed_in": "infrared", "gruneisen_parameter": null, "slope_cm-1_per_GPa": null, "kinetic_energy_and_motion": "La 51%, O 39%"}, {"frequency_cm-1": 71, "symmetry": "Eg", "allowed_in": "Raman", "gruneisen_parameter": null, "slope_cm-1_per_GPa": null, "kinetic_energy_and_motion": "La 82%"}, {"frequency_cm-1": 87, "symmetry": "Eu", "allowed_in": "infrared", "gruneisen_parameter": null, "slope_cm-1_per_GPa": null, "kinetic_energy_and_motion": "Sr 41%, O 38%, La 17%"}, {"frequency_cm-1": 98, "symmetry": "A1g", "allowed_in": "Raman", "gruneisen_parameter": null, "slope_cm-1_per_GPa": null, "kinetic_energy_and_motion": "La 79%, W 16%"}, {"frequency_cm-1": 104, "symmetry": "Eu", "allowed_in": "infrared", "gruneisen_parameter": null, "slope_cm-1_per_GPa": null, "kinetic_energy_and_motion": "O 51%, Sr 39%"}, {"frequency_cm-1": 111, "symmetry": "A2u", "allowed_in": "infrared", "gruneisen_parameter": null, "slope_cm-1_per_GPa": null, "kinetic_energy_and_motion": "Sr 53%, W 18%, O 15%"}, {"frequency_cm-1": 113, "symmetry": "A1g", "allowed_in": "Raman", "gruneisen_parameter": null, "slope_cm-1_per_GPa": null, "kinetic_energy_and_motion": "Sr 81%"}, {"frequency_cm-1": 122, "symmetry": "Eg", "allowed_in": "Raman", "gruneisen_parameter": null, "slope_cm-1_per_GPa": null, "kinetic_energy_and_motion": "W 42%, O 40%, Sr 15%"}, {"frequency_cm-1": 127, "symmetry": "Eg", "allowed_in": "Raman", "gruneisen_parameter": null, "slope_cm-1_per_GPa": null, "kinetic_energy_and_motion": "Sr 80%"}, {"frequency_cm-1": 133, "symmetry": "A2g", "allowed_in": "neither Raman nor infrared", "gruneisen_parameter": null, "slope_cm-1_per_GPa": null, "kinetic_energy_and_motion": "O 100%"}, {"frequency_cm-1": 144, "symmetry": "A2u", "allowed_in": "infrared", "gruneisen_parameter": null, "slope_cm-1_per_GPa": null, "kinetic_energy_and_motion": "La 59%, Sr 26%"}, {"frequency_cm-1": 170, "symmetry": "A1g", "allowed_in": "Raman", "gruneisen_parameter": null, "slope_cm-1_per_GPa": null, "kinetic_energy_and_motion": "W 64%"}, {"frequency_cm-1": 200, "symmetry": "A1u", "allowed_in": "neither Raman nor infrared", "gruneisen_parameter": null, "slope_cm-1_per_GPa": null, "kinetic_energy_and_motion": "O 100%"}, {"frequency_cm-1": 237, "symmetry": "A2u", "allowed_in": "infrared", "gruneisen_parameter": null, "slope_cm-1_per_GPa": null, "kinetic_energy_and_motion": "Co 80%"}, {"frequency_cm-1": 238, "symmetry": "Eg", "allowed_in": "Raman", "gruneisen_parameter": null, "slope_cm-1_per_GPa": null, "kinetic_energy_and_motion": "O 96%"}, {"frequency_cm-1": 244, "symmetry": "Eu", "allowed_in": "infrared", "gruneisen_parameter": null, "slope_cm-1_per_GPa": null, "kinetic_energy_and_motion": "O 96%"}, {"frequency_cm-1": 265, "symmetry": "Eu", "allowed_in": "infrared", "gruneisen_parameter": null, "slope_cm-1_per_GPa": null, "kinetic_energy_and_motion": "Co 47%, W 30%, O 21%"}, {"frequency_cm-1": 277, "symmetry": "Eu", "allowed_in": "infrared", "gruneisen_parameter": null, "slope_cm-1_per_GPa": null, "kinetic_energy_and_motion": "O 46%, Co 37%"}, {"frequency_cm-1": 287, "symmetry": "A2u", "allowed_in": "infrared", "gruneisen_parameter": null, "slope_cm-1_per_GPa": null, "kinetic_energy_and_motion": "O 69%, W 31%"}, {"frequency_cm-1": 299, "symmetry": "Eg", "allowed_in": "Raman", "gruneisen_parameter": null, "slope_cm-1_per_GPa": null, "kinetic_energy_and_motion": "O 71%, W 24%"}, {"frequency_cm-1": 413, "symmetry": "Eu", "allowed_in": "infrared", "gruneisen_parameter": null, "slope_cm-1_per_GPa": null, "kinetic_energy_and_motion": "O 99%"}, {"frequency_cm-1": 423, "symmetry": "Eg", "allowed_in": "Raman", "gruneisen_parameter": null, "slope_cm-1_per_GPa": null, "kinetic_energy_and_motion": "O 99%"}, {"frequency_cm-1": 434, "symmetry": "A1g", "allowed_in": "Raman", "gruneisen_parameter": null, "slope_cm-1_per_GPa": null, "kinetic_energy_and_motion": "O 90%"}, {"frequency_cm-1": 438, "symmetry": "A1g", "allowed_in": "Raman", "gruneisen_parameter": null, "slope_cm-1_per_GPa": null, "kinetic_energy_and_motion": "O 99%"}, {"frequency_cm-1": 461, "symmetry": "A2u", "allowed_in": "infrared", "gruneisen_parameter": null, "slope_cm-1_per_GPa": null, "kinetic_energy_and_motion": "O 96%"}, {"frequency_cm-1": 551, "symmetry": "Eg", "allowed_in": "Raman", "gruneisen_parameter": null, "slope_cm-1_per_GPa": null, "kinetic_energy_and_motion": "O 100%; stretches W–O"}, {"frequency_cm-1": 629, "symmetry": "Eu", "allowed_in": "infrared", "gruneisen_parameter": null, "slope_cm-1_per_GPa": null, "kinetic_energy_and_motion": "O 98%; stretches W–O"}, {"frequency_cm-1": 653, "symmetry": "A2u", "allowed_in": "infrared", "gruneisen_parameter": null, "slope_cm-1_per_GPa": null, "kinetic_energy_and_motion": "O 95%; stretches W–O"}, {"frequency_cm-1": 684, "symmetry": "Eg", "allowed_in": "Raman", "gruneisen_parameter": null, "slope_cm-1_per_GPa": null, "kinetic_energy_and_motion": "O 95%; stretches W–O"}, {"frequency_cm-1": 695, "symmetry": "Eu", "allowed_in": "infrared", "gruneisen_parameter": null, "slope_cm-1_per_GPa": null, "kinetic_energy_and_motion": "O 94%; stretches W–O"}, {"frequency_cm-1": 771, "symmetry": "A1g", "allowed_in": "Raman", "gruneisen_parameter": null, "slope_cm-1_per_GPa": null, "kinetic_energy_and_motion": "O 94%; stretches W–O"}, {"frequency_cm-1": 861, "symmetry": "A2u", "allowed_in": "infrared", "gruneisen_parameter": null, "slope_cm-1_per_GPa": null, "kinetic_energy_and_motion": "O 99%; stretches W–O"}, {"frequency_cm-1": 868, "symmetry": "A1g", "allowed_in": "Raman", "gruneisen_parameter": null, "slope_cm-1_per_GPa": null, "kinetic_energy_and_motion": "O 99%; stretches W–O"}], "bulk_modulus_GPa": 130, "percent_change_of_axes_for_1_percent_of_volume": {"a": 0.3, "c": 0.4}}, "structure": {"cell": {"a": 5.587, "c": 26.792}, "sites": [["Sr", "6c", 0, 0, 0.1356], ["La", "6c", 0, 0, 0.2923], ["Co", "3a", 0, 0, 0], ["W", "6c", 0, 0, 0.4222], ["O", "18h", 0.1558, 0.8442, 0.6261], ["O", "18h", 0.165, 0.835, 0.212]], "relaxed_in": "r²SCAN+U (U = 2.3 eV on Co and 3 eV on W)", "starting_structure": "a calculated one from the Open Quantum Materials Database"}, "ground_state": {"method": "r²SCAN+U", "program": "dft", "energy_above_hull_meV_per_atom": 37, "magnetic_order": "ferromagnetic", "kind_of_order_is_decided_in_this_method": false}, "notes_on_the_results": {"notes": ["An imaginary frequency means that in r²SCAN+U the crystal would distort along that vibration. Moving the atoms along the vibration at 190i cm⁻¹ would lower the space group to R-3.", "No shift counts as a value, since the structure is unstable as calculated.", "Its harmonic spectrum, by frozen waves, has a mode of 190i cm⁻¹ at Γ, so the crystal may distort at 0 K, and all of this is for the undistorted structure.", "The remaining notes are on the crystal's structure and ground state.", "The magnetic order is undecided, since the lowest states are too close to rank with confidence."]}, "run_times": {"this_property": ["r²SCAN+U relaxation in a fixed cell, 5 runs (19 atoms, 196 k-points, spin-polarised): from 17 s (3 steps) to 68 s (6 steps) on 16 vCPUs, summing to 2.8 min.", "r²SCAN+U finite-difference Γ-point phonons with their ground state, 3 runs (19 atoms, 64 k-points, spin-polarised): 3.3 to 3.5 min each on 16 vCPUs (AMD EPYC), summing to 10 min.", "Together these used 3.4 vCPU-hours."]}}